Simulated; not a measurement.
{"fragment": "CH2C", "formula": "C2H2", "face": "TaSi₂(10-12)", "about": "Part of a network of reactions for the thermal atomic layer deposition of TaSi2 on itself. The slab was cut from the crystal at rev-vdW-DF2's lattice (a = 4.800, c = 6.586 Å), and is 7.6 Å thick, with its lowest 52% of atoms held and Si outermost. In rev-vdW-DF2 it had the lowest surface energy of 24 endings of 6 low-index faces that aren't polar, each in its smallest cell, at chemical potentials midway between those of the film's equilibria with its two neighbouring solids. In rev-vdW-DF2's tests of this slab with Cl, CO and an adatom, a finer k-mesh than the energies' moved an energy of adsorption by up to 0.009 eV (0.6%), a wider cell (where the site was the same) by 0.01 eV (0.7%), and more held layers by 0.06 eV (3.8%), where the percentages are of those energies' mean size.", "method": "Plane-wave PAW DFT. rev-vdW-DF2 made the structures and vibrations, from starts that learned potentials proposed, and r²SCAN+rVV10, optB88-vdW and RPBE are single points on those structures. optB88-vdW is close kin to rev-vdW-DF2, so their agreement shows little, and RPBE has no dispersion, so it binds large fragments too weakly. A star marks what is adsorbed. Each fragment is alone in its cell on a clean face, where a film that grows is crowded and rough. Energies are electronic, with no zero-point energy unless they say so. The slab is Ta27Si60, with its lowest 45 atoms held, in a cell of 1.53 nm² by 22.5 Å, with a dipole correction. Its k-mesh is 2×2 shifted for structures and 3×3 shifted for energies, which are extrapolated from a Gaussian smearing of 0.2 eV. Each energy had a search for lower electronic states. rev-vdW-DF2's also tested for a magnet, and the other methods have spin only where it found one. Free molecules and solids were relaxed in rev-vdW-DF2 too, in cells and meshes of their own, and each method has one cutoff for them and the slab. Atoms count as bonded within 1.22 times the sum of their covalent radii plus 0.1 Å, and hollows of different stacking aren't told apart. Wavenumbers are with the slab held still, so by the reduced mass the stretch of a bond to one of its atoms is too low, by up to about half where that atom is much the lighter.", "search": "The learned potential PET-MAD relaxed 40 starts, which were made by docking it at random sites. It then tried 16 changes to the lowest. Another learned potential relaxed 96 more starts. DFT relaxed 5 of the proposed structures.", "known_errors": ["Against 9 binding energies of H, O and small molecules on Ru, Rh and Ir, derived from measurements, the mean absolute error was 0.33 eV (29% of the mean size) in rev-vdW-DF2, 0.49 (43%) in r²SCAN+rVV10, 0.33 (29%) in optB88-vdW and 0.29 (25%) in RPBE. In rev-vdW-DF2, all of them were too strong. RPBE's error is mostly that of NH₃ and two alkanes, which it binds too weakly or not at all. In rev-vdW-DF2, 7 differences between them of over 0.2 eV (0.61 on average) were 25% off, and 100% had the right sign. So rev-vdW-DF2 missed our pass mark (0.2 eV and 25%, with differences under 50% off and 85% right in sign). Trends between faces are barely tested. No measured case had a halogen, a precursor or a large ligand, or was on Mo or a compound.", "A random 75 early fragments were searched again, about three times as hard and from another seed. In rev-vdW-DF2 that found a state over 0.1 eV lower (3% of a mean formation energy) in 6 of them, by at most 0.8 eV. The larger ones among them had had about 50 to 65 starts on PET-MAD, where later ones have 112."], "formation_energy_eV": {"reaction": "2 CH4(g) → CH2C* + 3 H2(g)", "rev-vdW-DF2": 1.79, "r²SCAN+rVV10": 2.04, "optB88-vdW": 1.81, "RPBE": 2.58, "range": "0.79 eV, 38% of their mean size (0.25 eV without RPBE)", "signs": "agree"}, "in_rev-vdW-DF2": {"bonded": "C to 1 Si and 2 Ta; C to 1 Ta", "bonds_to_the_slab_Å": {"C1–Si(s)": [1.82], "C1–Ta(s)": [2.21, 2.27], "C2–Ta(s)": [2.47]}, "own_bonds_Å": {"C1–C2": 1.41, "C2–H3": 1.09, "C2–H4": 1.1}, "bader_charge_e": -1.49, "bader_charges_e": {"C1": -1.36, "C2": -0.19, "H3": 0.05, "H4": 0.02}, "work_function_eV": {"clean": 4.94, "with_it": 4.75}, "d_band_centre_of_the_bonded_atoms_when_clean_eV": 0.59, "largest_move_of_a_slab_atom_Å": 0.28, "wavenumbers_cm-1": "200 255 370 455 510 702 881 1011 1264 1412 2938 3044", "poses_and_their_eV_above_it_on_the_structures_mesh": [["C to 1 Si and 2 Ta; C to 1 Ta", 0.0], ["C to 2 Si and 1 Ta; C to 1 Si", 0.12], ["C to 2 Si and 1 Ta; C to 1 Ta", 0.18], ["C to 1 Si and 2 Ta; C to 1 Si", 0.39]], "structure_Å": "C1 0.00 0.00 0.13; C2 0.98 0.54 0.99; H3 1.46 -0.05 1.78; H4 0.93 1.61 1.21; Ta(s) -1.18 0.84 -1.55; Ta(s) 1.83 -0.29 -1.18; Si(s) -0.65 -1.66 -0.24"}, "run_times": ["a search for a fragment's poses with the learned potential PET-MAD (91 atoms): 266 s on 16 vCPUs (Intel Xeon).", "relaxations with a learned potential, and not DFT (91 atoms): 9 s on one shared H100.", "rev-vdW-DF2 relaxation of a slab, 6 runs (87 to 91 atoms): 36 to 334 s each on 16 vCPUs (AMD EPYC, Intel Xeon).", "rev-vdW-DF2 single point on a slab, with a search for lower electronic states, 3 runs (87 to 91 atoms): 24 to 463 s each on 16 vCPUs (AMD EPYC, Intel Xeon).", "r²SCAN+rVV10 single point on a slab, with a search for lower electronic states, 2 runs (87 to 91 atoms): 109 to 236 s each on 16 vCPUs (AMD EPYC, Intel Xeon).", "optB88-vdW single point on a slab, with a search for lower electronic states, 2 runs (87 to 91 atoms): 45 to 132 s each on 16 vCPUs (AMD EPYC).", "RPBE single point on a slab, with a search for lower electronic states, 2 runs (87 to 91 atoms): 39 to 48 s each on 16 vCPUs (AMD EPYC).", "rev-vdW-DF2 force constants of an adsorbate by finite differences in the DFT code (91 atoms): 478 s on 16 vCPUs (AMD EPYC)."]}